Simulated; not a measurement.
{"formula": "NbV2Mo", "space_group": "P4/mmm", "property": "electric field gradients and quadrupole couplings", "method": {"name": "r²SCAN", "program": "dft", "known_error": "In our tests on 74 crystals, none a known magnet or with a U, 83 quadrupole couplings lay typically 10% from the measured ones, but small ones can be far off, and in four salts with nearly degenerate d orbitals Fe's Mössbauer splittings were mostly 1.6 to 3 times too large."}, "notes": ["The gradients are for atoms at rest. Vzz is the tensor's principal value of largest size. A coupling is the size of eQVzz/h, for the isotope's tabulated quadrupole moment Q (Stone, IAEA, INDC(NDS)-0833, 2021).", "The gradients are those of the magnetic state, whose order, uneven filling of the orbitals or slight distortion can give a site a gradient or an asymmetry that the structure's symmetry forbids. Where it makes a site's atoms differ, the largest is given. An NQR line leaves out the hyperfine field of that order, which would split it."], "caution": "Some of these results are doubtful; see the notes after them.", "values": {"sites": {"Nb": {"Vzz_1e21_V_per_m2": -2.26, "asymmetry": 0.0, "Vzz_axis": "along c", "isotope": "93Nb", "quadrupole_coupling_size_MHz": 17.5, "highest_NQR_line_MHz": 2.91}, "V": {"Vzz_1e21_V_per_m2": 0.49, "asymmetry": 0.0, "isotope": "51V", "quadrupole_coupling_size_MHz": 0.615, "highest_NQR_line_MHz": 0.132}, "Mo": {"Vzz_1e21_V_per_m2": 0.2, "asymmetry": 0.0, "isotope": "95Mo", "quadrupole_coupling_size_MHz": 0.104, "highest_NQR_line_MHz": 0.031}}}, "structure": {"cell": {"a": 3.098, "c": 6.263}, "sites": [["Nb", "1a", 0, 0, 0], ["V", "2h", 0.5, 0.5, 0.2622], ["Mo", "1b", 0, 0, 0.5]], "relaxed_in": "r²SCAN", "starting_structure": "a calculated one from the Alexandria database"}, "ground_state": {"method": "r²SCAN", "program": "dft", "energy_above_hull_meV_per_atom": 72, "magnetic_order": "antiferromagnetic"}, "notes_on_the_results": {"notes": ["By Löwdin's projections, Nb's d orbitals hold 4.51 electrons, and dxy + dx²−y² − (dxz + dyz)/2 − dz² is −0.01, with z along the axis of Vzz. These counts move charge from anions to cations, so they compare only between sites with like neighbours, and to about 0.03 electron. A positive imbalance makes Vzz more positive, but uneven p orbitals, which aren't counted, often outweigh it.", "At V and Mo, a coarser mesh of k-points may change the gradient by up to a quarter, or by 0.04 × 10²¹ V/m² where it is small.", "The remaining notes are on the crystal's structure and ground state.", "DFT often gives a metal weak moments that the real one lacks, so this one's may not be real."]}, "run_times": {"this_property": ["r²SCAN single point with electric field gradients, 2 runs (8 atoms, spin-polarised): 27 s (1,728 k-points) and 48 s (4,000 k-points) on 16 vCPUs (AMD EPYC).", "r²SCAN single point (8 atoms, 1,944 k-points, spin-polarised): 38 s on 16 vCPUs (AMD EPYC).", "Together these used 30 vCPU-minutes."]}}